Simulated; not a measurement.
{"material": "amorphous Ge₄₃Se₃₆Te₂₁", "family": "infrared chalcogenide glasses", "design": {"base": "Ge", "second": "Se", "second_percent": 36, "third": "Te", "third_percent": 21, "fourth": null, "fourth_percent": 0}, "nominal_atomic_percent": {"Ge": 43.0, "Se": 36.0, "Te": 21.0}, "method": "One cell of this glass, which learned potentials quenched from the melt and DFT then relaxed. One cell's values scatter about the glass's. The melts were cooled under a load, which was chosen to bring six trial glasses near their measured densities. So fast a quench leaves more disorder than a real glass has, and the composition may really crystallise or unmix. VASP then calculated the cells in r²SCAN+rVV10 at one k-point, without spin. A cell counts as relaxed if no force is over 0.15 eV/Å. A learned potential proposes how the ions follow a strain or a field, and directions in which it slides are pinned. That can leave one cell's modulus a fifth too high. The moduli are Voigt's averages, an upper bound. Neighbours are counted within 0.4 Å of the sum of their covalent radii but not across four-membered rings, and their means are over the atoms. The mean bond length averages each kind of bond's median. The formation energy is from the elements' crystals and molecules, whose runs had their own cutoff and k-meshes, with no correction. The electrons' responses are plain r²SCAN's. The spectrum is of independent electrons on a finer mesh, with the empty bands raised by HSE06's shift. Tauc's line is fitted where α is 100,000 to 400,000 per cm. The index is at 1550 nm, from that spectrum alone. The index leaves out the defects' absorption, below the Tauc gap or under 0.25 eV in r²SCAN. A nearly gapless cell's index can be a fifth from the others'.", "check_against_measurements": {"summary": "Against measurements on chalcogenide films and glasses, this method's mean error, and its root-mean-square error in a change, were: density 3% low and 4% (32 cases, and 1 with no value); Young's modulus 14% low and 20% (32 cases); index 7% high and 11% (18 cases); dielectric constant κ 4% high and 24% (8 cases, and 2 with no value); Tauc gap 22% low and 29% (27 cases). Over amorphous materials of all sorts, they were 1% high and 2% for 50 bond lengths, and 1% high and 13% for 53 coordination numbers. Between like materials the Tauc gap did no better than predicting no change. There were too few cases to judge dielectric constant κ. No formation energy or thermal conductivity was compared.", "properties": {"density": {"bar": "met", "least_change_taken_as_resolved": "10%"}, "Young's modulus": {"bar": "missed, with an error in a change of 20%, against a bar of 13% and 44% for predicting no change", "least_change_taken_as_resolved": "22%"}, "refractive index": {"bar": "missed, with an error in a change of 11%, against a bar of 3.5% and 22% for predicting no change", "least_change_taken_as_resolved": "13%"}, "mean bond length": {"bar": "missed, with an error in a change of 2.7% among films, against a bar of 2% and 22% for predicting no change", "least_change_taken_as_resolved": "4%"}, "mean coordination number": {"bar": "missed, with an error in a change of 13% (15% among films), against a bar of 10% and 69% for predicting no change", "least_change_taken_as_resolved": "17%"}}, "failed": {"Tauc gap, between like materials": "an error in a change of 29%, against a bar of 9% and 24% for predicting no change"}}, "atoms_in_the_cell": {"Ge": 43, "Se": 36, "Te": 21}, "density_g_per_cm3": 4.853, "youngs_modulus_gpa": 24.623, "mean_coordination": 2.78, "mean_bond_length_angstrom": 2.52, "formation_energy_ev_per_atom": -0.09, "bulk_modulus_gpa": 16.932, "shear_modulus_gpa": 9.789, "failures": [], "structure_from_the_learned_potential": {"cubic_cell_side_angstrom": 14.291, "positions_angstrom": {"Ge": [[10.675, 9.171, 11.239], [2.129, 1.198, 9.152], [7.583, 5.452, 0.935], [5.324, 2.083, 2.275], [9.009, 5.526, 7.283], [1.933, 8.945, 7.89], [13.712, 12.545, 7.944], [11.79, 0.878, 6.556], [14.018, 10.668, 11.729], [5.986, 0.743, 12.849], [13.644, 4.533, 13.867], [4.668, 8.219, 9.791], [0.475, 13.4, 13.881], [1.307, 10.22, 1.354], [7.219, 7.294, 11.636], [6.178, 0.194, 9.51], [6.761, 4.451, 9.189], [10.599, 5.93, 12.757], [10.189, 13.061, 4.044], [8.894, 1.918, 3.296], [5.133, 8.117, 3.318], [11.622, 4.62, 9.635], [3.213, 11.944, 8.812], [12.695, 8.003, 3.285], [9.288, 8.086, 3.89], [3.624, 11.176, 2.401], [0.471, 2.993, 6.97], [13.283, 1.102, 0.361], [4.213, 14.254, 1.746], [4.417, 1.909, 9.587], [10.344, 12.413, 9.019], [0.453, 6.563, 5.753], [8.303, 12.025, 7.588], [2.811, 5.581, 8.657], [1.984, 6.491, 2.659], [7.012, 11.036, 10.781], [8.248, 13.534, 0.643], [10.564, 9.309, 6.035], [2.077, 2.914, 0.768], [6.739, 5.029, 3.479], [6.825, 3.86, 11.816], [11.818, 11.494, 0.023], [10.366, 2.346, 13.528]], "Se": [[1.779, 4.376, 13.265], [3.681, 7.868, 1.464], [11.911, 10.75, 8.403], [12.32, 9.404, 13.174], [2.571, 9.79, 10.055], [7.879, 13.934, 3.059], [9.589, 4.552, 11.17], [5.119, 6.236, 4.746], [1.675, 10.647, 13.291], [8.939, 11.239, 5.417], [4.783, 3.602, 7.98], [5.961, 5.914, 13.302], [14.261, 2.756, 1.891], [12.514, 3.105, 6.194], [5.303, 12.729, 10.91], [2.885, 0.801, 14.225], [7.034, 6.57, 8.065], [9.274, 7.939, 13.037], [12.803, 2.459, 12.631], [12.605, 12.817, 12.454], [12.765, 6.004, 4.575], [12.551, 9.926, 4.663], [11.006, 0.845, 1.217], [10.942, 6.526, 8.157], [3.603, 6.317, 10.851], [7.235, 10.12, 8.588], [9.618, 0.77, 5.575], [8.597, 3.31, 8.005], [0.087, 7.414, 7.975], [3.882, 7.737, 7.327], [1.689, 8.117, 4.544], [4.512, 2.718, 11.802], [10.748, 7.837, 1.997], [3.631, 3.739, 2.366], [2.9, 13.31, 3.437], [1.755, 4.559, 5.744]], "Te": [[1.824, 0.799, 6.596], [10.676, 4.616, 0.71], [12.969, 13.261, 5.359], [5.554, 12.348, 0.587], [9.464, 11.159, 1.034], [13.618, 12.1, 1.822], [6.464, 13.788, 7.065], [0.632, 3.303, 9.572], [1.545, 13.377, 10.484], [8.071, 1.096, 11.025], [1.458, 11.156, 6.639], [12.895, 6.291, 11.566], [7.365, 8.292, 2.016], [4.779, 10.31, 4.597], [9.182, 5.435, 4.589], [7.176, 2.549, 0.473], [11.473, 0.491, 9.144], [5.983, 9.527, 12.585], [6.416, 2.601, 4.589], [0.03, 7.774, 1.222], [9.472, 11.782, 11.491]]}}, "structure_relaxed_by_dft": {"cubic_cell_side_angstrom": 14.355, "positions_angstrom": {"Ge": [[10.728, 9.002, 11.278], [2.018, 1.245, 9.283], [7.642, 6.034, 1.013], [5.362, 2.155, 2.274], [9.131, 5.633, 7.197], [1.828, 8.948, 8.018], [13.68, 12.44, 8.027], [11.847, 0.825, 6.567], [14.123, 10.59, 11.956], [5.658, 1.046, 12.904], [13.75, 4.532, 14.059], [4.777, 8.494, 9.775], [0.55, 13.261, 14.342], [1.355, 10.074, 1.55], [6.76, 6.717, 11.866], [6.089, 0.236, 9.573], [6.96, 4.302, 9.005], [10.662, 5.696, 12.667], [10.282, 13.073, 3.952], [9.052, 1.938, 3.243], [5.018, 8.24, 3.503], [12.044, 4.907, 9.501], [3.256, 11.993, 8.804], [12.624, 7.95, 3.32], [9.266, 8.268, 3.88], [3.71, 11.219, 2.364], [0.353, 2.993, 7.035], [13.521, 1.03, 0.567], [4.238, 0.052, 1.656], [4.324, 2.029, 9.66], [10.333, 12.444, 8.979], [0.364, 6.617, 5.858], [8.324, 12.153, 7.516], [2.933, 5.606, 8.893], [1.877, 6.458, 2.792], [7.087, 10.983, 10.709], [8.32, 13.785, 0.541], [10.426, 9.331, 6.111], [2.193, 3.142, 0.811], [6.778, 5.208, 3.445], [7.2, 3.823, 11.479], [11.809, 11.512, 0.048], [10.684, 2.057, 13.469]], "Se": [[1.872, 4.716, 13.492], [3.552, 7.951, 1.65], [11.822, 10.684, 8.339], [12.284, 9.391, 13.308], [2.582, 9.866, 10.127], [7.974, 14.05, 3.004], [10.072, 4.22, 10.911], [5.193, 6.318, 4.868], [1.703, 10.483, 13.511], [8.923, 11.336, 5.338], [4.793, 3.717, 7.971], [5.653, 6.179, 13.982], [0.054, 2.902, 1.936], [12.514, 3.044, 6.104], [5.356, 12.671, 10.846], [2.986, 1.086, 14.184], [7.252, 6.576, 8.304], [9.229, 7.606, 12.872], [13.198, 2.293, 12.818], [12.896, 12.869, 12.692], [12.888, 5.907, 4.518], [12.523, 9.76, 4.846], [11.205, 0.735, 1.26], [11.075, 6.696, 7.992], [3.978, 6.523, 10.965], [7.275, 10.2, 8.45], [9.713, 0.693, 5.489], [8.763, 3.339, 7.68], [14.268, 7.498, 8.087], [3.715, 7.636, 7.427], [1.62, 8.146, 4.626], [4.719, 3.192, 11.702], [10.704, 7.856, 1.984], [3.656, 3.797, 2.553], [2.765, 13.411, 3.174], [1.698, 4.632, 5.963]], "Te": [[1.887, 0.901, 6.696], [10.649, 4.357, 0.532], [13.069, 13.249, 5.45], [5.702, 12.642, 0.416], [9.356, 11.229, 0.819], [13.524, 11.883, 1.971], [6.526, 14.002, 7.093], [0.184, 3.118, 9.638], [1.701, 13.392, 10.571], [8.002, 1.168, 11.08], [1.372, 11.111, 6.676], [12.999, 6.39, 11.647], [7.233, 8.593, 2.12], [4.652, 10.452, 4.746], [9.237, 5.62, 4.542], [7.097, 2.548, 0.369], [11.508, 0.442, 9.145], [6.057, 9.364, 12.456], [6.584, 2.738, 4.511], [14.279, 7.744, 1.303], [9.504, 11.779, 11.454]]}}, "run_times": ["melt and quench on a learned NEP in LAMMPS, and an anneal on PET-MAD-S 1.6, 6 runs (100 atoms): 867 to 909 s each on 4 vCPUs (AMD EPYC).", "r²SCAN+rVV10 relaxation in VASP, 6 runs (100 atoms): 350 to 909 s each on 16 vCPUs (AMD EPYC, Intel Xeon).", "r²SCAN response to a field in VASP, 4 runs (100 atoms): 2,441 to 3,490 s each on 16 vCPUs (AMD EPYC).", "r²SCAN+rVV10 force constants in VASP, 4 runs (100 atoms): 397 to 622 s each on 16 vCPUs (AMD EPYC, Intel Xeon).", "r²SCAN+rVV10 elastic constants in VASP, 6 runs (100 atoms): 704 to 1,250 s each on 16 vCPUs (AMD EPYC, Intel Xeon).", "HSE06 levels in VASP, 4 runs (100 atoms): 174 to 242 s each on 16 vCPUs (AMD EPYC, Intel Xeon).", "r²SCAN optical spectrum in VASP, 4 runs (100 atoms): 575 to 858 s each on 16 vCPUs (AMD EPYC)."]}